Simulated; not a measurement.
{"material": "amorphous Sc₀.₉Al₀.₁O₁.₅ on monolayer WSe₂", "family": "amorphous insulators on monolayer channels", "design": {"channel": "WSe2", "host": "Sc", "guest": "Al", "share": 0.1, "nitrogen": 0}, "what": "one cell of amorphous Sc₀.₉Al₀.₁O₁.₅", "formula": "Al4Sc38O63", "method": "Quenched from the melt with the learned potential PET-MAD, which also gave the vibrations, and relaxed with its cell in r²SCAN (our DFT code). The gap with vibrations is from one snapshot, so its difference from the gap at rest is noisy. A gap is at Γ. It passes over one filled level for every 20 anions, and up to as many empty ones that are spread over fewer than ten atoms. Our DFT code is version 0.2.0, and VASP is version 6.6.1, in our patched build r10. PET-MAD gives forces in two ways, as the gradient of its energy and by a quicker direct prediction, which needn't agree with it. This cell was quenched with the gradient, and the glasses in the method's own check against measurements with the direct forces. The optical permittivity is from r²SCAN in VASP.", "check_against_measurements": {"summary": "This method failed its check, against 20 barriers for holes by photoemission on MoS₂ and WS₂ of one or more layers. A change of insulator was 1.31 eV off (root mean square), where 0.5 was allowed and predicting no change gives 1.28. The values were 1.0 eV off, and the worst, one each of TiO₂ and ZnO, 2.5 eV. Three changes of channel on silica were 0.95 eV off, against 0.57. Six conduction edges by internal photoemission were from 0.4 eV too low to 1.4 eV too high. These figures are from before hydrogen was tethered to the anions in the melt. The channel's gap, which the barrier for electrons subtracts, is unchecked, as are the density, the permittivity and the bonds.", "properties": {}}, "caveats": ["By our own rule, a cell is partly crystallised if its cations' strongest Bragg peak is over half a perfect crystal's. Glassy ones have 0.15 to 0.4 of it, and some lie between.", "The hybrid's gaps of these glasses can miss those of real films by about 2 eV either way. Silica's is 9.9 eV against a measured 8.9 (Afanas'ev and Stesmans, 2000)."], "quench_ps": 13.8, "partly_crystallised": false, "density_g_cm3": 3.678, "optical_permittivity_zz": 4.176, "gap_ev": {"r2scan": 4.173, "hse06": 5.374, "dielectric_dependent_pbe0": 6.033, "dielectric_dependent_pbe0_with_vibrations": 5.618}, "cations": {"Al": {"anions_around": 4.25, "median_bond_angstrom": 1.783}, "Sc": {"anions_around": 5.895, "median_bond_angstrom": 2.108}}, "largest_force_left_ev_angstrom": 0.051, "structure_from_learned_potential": {"lattice_angstrom": [[10.868, 0.0, 0.0], [0.0, 10.868, 0.0], [0.0, 0.0, 10.868]], "sites_fractional": [["O", 0.9926, 0.6102, 0.2966], ["O", 0.9174, 0.0401, 0.1383], ["O", 0.9158, 0.3975, 0.4335], ["O", 0.5586, 0.6283, 0.8146], ["O", 0.3844, 0.4583, 0.5421], ["O", 0.5571, 0.3521, 0.7863], ["Sc", 0.3137, 0.1185, 0.3877], ["Sc", 0.6839, 0.7411, 0.7128], ["Sc", 0.5946, 0.7615, 0.3973], ["O", 0.3562, 0.9943, 0.5289], ["Sc", 0.2142, 0.8864, 0.9602], ["O", 0.7744, 0.5827, 0.6547], ["O", 0.1776, 0.5052, 0.4483], ["Sc", 0.74, 0.7192, 0.0216], ["Sc", 0.086, 0.1055, 0.1869], ["O", 0.4973, 0.5863, 0.3352], ["Sc", 0.4863, 0.0357, 0.8484], ["Sc", 0.8214, 0.5348, 0.3003], ["O", 0.6879, 0.1656, 0.2074], ["O", 0.361, 0.1612, 0.7689], ["Sc", 0.213, 0.5458, 0.9141], ["Sc", 0.2347, 0.0497, 0.6636], ["Sc", 0.4447, 0.3866, 0.9222], ["O", 0.8651, 0.3882, 0.1802], ["O", 0.9202, 0.8971, 0.3922], ["O", 0.176, 0.0475, 0.0327], ["Sc", 0.2119, 0.4897, 0.6404], ["O", 0.6003, 0.3886, 0.5755], ["O", 0.1874, 0.8055, 0.1304], ["O", 0.4484, 0.3656, 0.2309], ["Al", 0.8785, 0.7799, 0.4997], ["O", 0.1141, 0.2663, 0.0958], ["O", 0.656, 0.9, 0.2835], ["O", 0.9219, 0.1002, 0.6131], ["Sc", 0.1524, 0.7681, 0.709], ["O", 0.2886, 0.6859, 0.6109], ["Sc", 0.7386, 0.0338, 0.6011], ["O", 0.5916, 0.1385, 0.9631], ["O", 0.5975, 0.9251, 0.512], ["Al", 0.7513, 0.424, 0.0602], ["O", 0.4562, 0.0736, 0.233], ["O", 0.3543, 0.2591, 0.0223], ["O", 0.768, 0.6919, 0.411], ["Sc", 0.9972, 0.2505, 0.7242], ["Sc", 0.7113, 0.2452, 0.825], ["Sc", 0.779, 0.4237, 0.5602], ["Al", 0.0855, 0.6349, 0.4229], ["O", 0.5507, 0.8718, 0.771], ["O", 0.7081, 0.568, 0.1487], ["O", 0.8902, 0.7556, 0.1232], ["Sc", 0.028, 0.032, 0.4711], ["O", 0.8526, 0.5125, 0.9591], ["Sc", 0.5212, 0.8988, 0.144], ["Sc", 0.5169, 0.5442, 0.1517], ["O", 0.206, 0.7266, 0.3665], ["O", 0.7351, 0.1418, 0.4522], ["O", 0.5407, 0.7194, 0.0632], ["O", 0.2747, 0.712, 0.8981], ["O", 0.3078, 0.9028, 0.7582], ["O", 0.7064, 0.9082, 0.0562], ["O", 0.5263, 0.6922, 0.5629], ["O", 0.2273, 0.2674, 0.3075], ["Sc", 0.5935, 0.0623, 0.3683], ["Sc", 0.4331, 0.856, 0.6163], ["O", 0.5912, 0.3943, 0.0411], ["O", 0.805, 0.729, 0.8499], ["O", 0.0845, 0.3413, 0.8713], ["O", 0.4185, 0.8253, 0.2897], ["Sc", 0.5256, 0.2164, 0.1306], ["O", 0.3331, 0.4656, 0.7882], ["Sc", 0.197, 0.1947, 0.9296], ["Sc", 0.4872, 0.2406, 0.6406], ["O", 0.4156, 0.9249, 0.9859], ["Sc", 0.0537, 0.6798, 0.1421], ["O", 0.8194, 0.8609, 0.6321], ["O", 0.8352, 0.3438, 0.7205], ["O", 0.9892, 0.1742, 0.3448], ["Sc", 0.9861, 0.377, 0.0244], ["Sc", 0.7741, 0.0846, 0.0257], ["O", 0.1873, 0.9931, 0.3095], ["O", 0.6094, 0.1236, 0.7047], ["Sc", 0.962, 0.9713, 0.7622], ["O", 0.0074, 0.694, 0.549], ["Sc", 0.8179, 0.2551, 0.3203], ["O", 0.0934, 0.9243, 0.6178], ["O", 0.3596, 0.5076, 0.0442], ["O", 0.1006, 0.1065, 0.7922], ["O", 0.0974, 0.3535, 0.6184], ["O", 0.0915, 0.587, 0.7679], ["Sc", 0.5174, 0.3932, 0.404], ["Sc", 0.8975, 0.5762, 0.7944], ["Sc", 0.2703, 0.3653, 0.1576], ["Sc", 0.4537, 0.7533, 0.8998], ["O", 0.8092, 0.2787, 0.9825], ["Al", 0.2565, 0.8478, 0.2736], ["Sc", 0.8346, 0.8992, 0.2225], ["O", 0.0631, 0.848, 0.857], ["O", 0.698, 0.4063, 0.3656], ["O", 0.1077, 0.5198, 0.0672], ["Sc", 0.347, 0.6213, 0.4459], ["Sc", 0.5063, 0.5177, 0.6774], ["O", 0.4738, 0.208, 0.4535], ["Sc", 0.0929, 0.3178, 0.4347], ["O", 0.8248, 0.0773, 0.8407], ["O", 0.1723, 0.1519, 0.5145]]}, "structure_after_r2scan": {"lattice_angstrom": [[10.768, -0.185, 0.091], [-0.185, 10.76, 0.007], [0.091, 0.007, 11.009]], "sites_fractional": [["O", 0.9939, 0.6088, 0.2953], ["O", 0.9213, 0.0514, 0.1434], ["O", 0.9164, 0.3968, 0.433], ["O", 0.5469, 0.6075, 0.824], ["O", 0.383, 0.4632, 0.5385], ["O", 0.5574, 0.343, 0.7827], ["Sc", 0.313, 0.1183, 0.3869], ["Sc", 0.6791, 0.7368, 0.7184], ["Sc", 0.5952, 0.7648, 0.3991], ["O", 0.3555, 0.9942, 0.5316], ["Sc", 0.2135, 0.887, 0.9608], ["O", 0.7549, 0.5757, 0.6543], ["O", 0.1767, 0.5055, 0.4475], ["Sc", 0.7502, 0.7226, 0.024], ["Sc", 0.097, 0.1111, 0.1898], ["O", 0.4998, 0.589, 0.3372], ["Sc", 0.4822, 0.026, 0.8488], ["Sc", 0.8187, 0.5369, 0.302], ["O", 0.6858, 0.1704, 0.2054], ["O", 0.3614, 0.1556, 0.7702], ["Sc", 0.2042, 0.5369, 0.9061], ["Sc", 0.2328, 0.0512, 0.6631], ["Sc", 0.4577, 0.4144, 0.9147], ["O", 0.8673, 0.3907, 0.1808], ["O", 0.9166, 0.8986, 0.3968], ["O", 0.1868, 0.0519, 0.0317], ["Sc", 0.2104, 0.4904, 0.6384], ["O", 0.5959, 0.3812, 0.5711], ["O", 0.192, 0.8051, 0.1308], ["O", 0.4481, 0.3702, 0.2274], ["Al", 0.8749, 0.7774, 0.5019], ["O", 0.1189, 0.2666, 0.0896], ["O", 0.6585, 0.9037, 0.2838], ["O", 0.9199, 0.1014, 0.6145], ["Sc", 0.1499, 0.7687, 0.7159], ["O", 0.2847, 0.6929, 0.6077], ["Sc", 0.736, 0.0314, 0.594], ["O", 0.5918, 0.1309, 0.9646], ["O", 0.5935, 0.9275, 0.5094], ["Al", 0.7569, 0.4278, 0.0625], ["O", 0.4543, 0.0746, 0.2298], ["O", 0.3598, 0.2768, 0.0126], ["O", 0.7649, 0.6909, 0.4114], ["Sc", 0.9935, 0.2506, 0.7303], ["Sc", 0.7081, 0.2418, 0.8309], ["Sc", 0.7773, 0.4168, 0.5587], ["Al", 0.0818, 0.6322, 0.4229], ["O", 0.5428, 0.8581, 0.7764], ["O", 0.7141, 0.5706, 0.1506], ["O", 0.8992, 0.7617, 0.1256], ["Sc", 0.0276, 0.0324, 0.4739], ["O", 0.8643, 0.5177, 0.964], ["Sc", 0.5267, 0.8989, 0.1426], ["Sc", 0.5215, 0.5476, 0.1552], ["O", 0.2051, 0.7268, 0.3669], ["O", 0.7335, 0.1467, 0.4516], ["O", 0.5509, 0.7205, 0.0665], ["O", 0.2636, 0.7101, 0.8914], ["O", 0.303, 0.9075, 0.7601], ["O", 0.7151, 0.91, 0.0611], ["O", 0.5265, 0.692, 0.5675], ["O", 0.2247, 0.2627, 0.2979], ["Sc", 0.5912, 0.0665, 0.364], ["Sc", 0.4272, 0.8524, 0.6201], ["O", 0.5968, 0.3986, 0.0379], ["O", 0.8009, 0.7215, 0.8485], ["O", 0.088, 0.3473, 0.8716], ["O", 0.4204, 0.8243, 0.2889], ["Sc", 0.5224, 0.2197, 0.123], ["O", 0.3293, 0.4649, 0.7826], ["Sc", 0.2042, 0.1987, 0.924], ["Sc", 0.4903, 0.2294, 0.6414], ["O", 0.4156, 0.9139, 0.988], ["Sc", 0.0567, 0.6753, 0.141], ["O", 0.8124, 0.8573, 0.6324], ["O", 0.8359, 0.3547, 0.727], ["O", 0.9902, 0.1733, 0.3482], ["Sc", 0.9884, 0.3733, 0.0274], ["Sc", 0.7786, 0.0892, 0.0303], ["O", 0.1872, 0.9906, 0.3102], ["O", 0.6121, 0.1147, 0.7075], ["Sc", 0.9584, 0.9699, 0.7641], ["O", 0.9987, 0.6869, 0.5467], ["Sc", 0.8212, 0.2552, 0.3178], ["O", 0.0876, 0.923, 0.6214], ["O", 0.3678, 0.5259, 0.0397], ["O", 0.0992, 0.1092, 0.7919], ["O", 0.0947, 0.3496, 0.6169], ["O", 0.0841, 0.5842, 0.7646], ["Sc", 0.5136, 0.393, 0.4023], ["Sc", 0.8879, 0.5622, 0.7898], ["Sc", 0.2714, 0.3731, 0.1496], ["Sc", 0.4486, 0.7356, 0.9129], ["O", 0.8099, 0.2828, 0.9841], ["Al", 0.2585, 0.8478, 0.2726], ["Sc", 0.8396, 0.9035, 0.2251], ["O", 0.0583, 0.8508, 0.8598], ["O", 0.697, 0.4044, 0.3663], ["O", 0.1179, 0.5139, 0.072], ["Sc", 0.3454, 0.6255, 0.4433], ["Sc", 0.5114, 0.5161, 0.667], ["O", 0.4731, 0.207, 0.4505], ["Sc", 0.0938, 0.3169, 0.434], ["O", 0.8306, 0.0845, 0.846], ["O", 0.1759, 0.1537, 0.5128]]}, "run_times": ["r²SCAN and HSE06 on the channel in our DFT code, 2 runs (3 to 12 atoms): 24 to 45 s each on 16 vCPUs (AMD EPYC, Intel Xeon).", "melt and quench of the film with PET-MAD, 16 runs (137 atoms): 1,445 to 3,512 s each on 4 vCPUs (AMD EPYC).", "relaxation of the sheet on the film with PET-MAD and D3, 16 runs (173 atoms): 386 to 1,202 s each on 4 vCPUs (AMD EPYC).", "r²SCAN+rVV10 relaxation of the stack in our DFT code, 16 runs (173 atoms): 85 to 208 s each on 16 vCPUs (AMD EPYC, Intel Xeon).", "melt, quench and vibrations of the glass with PET-MAD, on its energy's gradient, 6 runs (105 atoms): 2,249 to 2,988 s each on 4 vCPUs (Intel Xeon).", "r²SCAN relaxation of the glass in our DFT code, 6 runs (105 atoms): 82 to 464 s each on 16 vCPUs (AMD EPYC, Intel Xeon).", "levels of the glass in our DFT code, once with HSE06 and twice with dielectric-dependent PBE0, 6 runs (105 atoms): 220 to 344 s each on 16 vCPUs (AMD EPYC)."]}